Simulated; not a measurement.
{"formula": "Ga2Al3", "space_group": "R-3m", "property": "relaxed structure and formation energy", "method": {"name": "r²SCAN", "program": "dft", "known_error": "On alloys and other crystals with few anions or none in our tests, it missed measured formation enthalpies by 0.05 eV per atom and volumes by 1.5% on average. Its competing phases and elements may have used any of our builds. Put on one zero, their energies agreed within 0.13 meV per atom in nine of ten, but about one magnetic run in fifty ended in another state."}, "notes": ["A learned potential took the relaxation's first steps, and DFT finished it. No distortion of lower symmetry was looked for, except any that an order of spins or orbitals brings, so the crystal may be unstable against one.", "The hull is built from a list of measured and predicted phases of these elements, in the same method. Most of those were relaxed by a learned potential and then loosely by DFT, which in a few left the potential's cell as it was.", "The states at the Fermi level are averaged over about 0.1 eV.", "A label such as Al1 counts that element's sites, in the structure's order.", "The formation energy is relative to α-Ga and fcc Al.", "Our list of phases has no other structure of this formula, so none was compared."], "values": {"formation_energy_eV_per_atom": 0.073, "energy_above_hull_meV_per_atom": 73, "cohesive_energy_eV_per_atom": 3.22, "band_gap_eV": 0.0, "states_at_fermi_level_per_eV_per_atom": 0.4, "unenhanced_sommerfeld_coefficient_mJ_per_K2_per_mol_of_atoms": 0.94, "density_g_per_cm3": 4.46, "volume_Å3_per_atom": 16.4, "magnetic_order": "none", "dimensions_of_bonding": 3, "is_polar": false, "nearest_neighbours_Å": {"Al–Al": 2.82, "Ga–Al": 2.84}, "neighbours": {"Ga": "6 Al (3 at 2.84 and 3 at 2.85 Å) and 6 Ga at 2.87 Å [cuboctahedron]", "Al1": "6 Ga at 2.84 Å and 6 Al at 2.87 Å [cuboctahedron]", "Al2": "9 Al (3 at 2.82 and 6 at 2.87 Å) and 3 Ga at 2.85 Å [cuboctahedron]"}, "lowest_mixture_of_other_formulas": [{"formula": "Al", "share_of_atoms": 0.6}, {"formula": "Ga", "share_of_atoms": 0.4}], "energy_above_that_mixture_meV_per_atom": 73}, "structure": {"cell": {"a": 2.865, "c": 34.611}, "sites": [["Ga", "6c", 0, 0, 0.4002], ["Al", "3a", 0, 0, 0], ["Al", "6c", 0, 0, 0.1996]], "relaxed_in": "r²SCAN", "before_relaxation": {"source": "a calculated one from the Alexandria database", "space_group": "R-3m", "cell": {"a": 2.873, "c": 36.264}, "sites": [["Ga", "6c", 0, 0, 0.4002], ["Al", "3a", 0, 0, 0], ["Al", "6c", 0, 0, 0.1993]]}}, "notes_on_the_results": {"notes": ["The relaxed crystal is itself among the listed phases, one from Alexandria.", "No moments survive from a start with parallel spins."]}, "run_times": {"relaxation_and_ground_state": ["The learned potential PET-MAD, first guess at the structure, which DFT may not use (5 atoms): 13 s on 4 vCPUs (AMD EPYC).", "r²SCAN single point, 4 runs (5 atoms): from 6 s (128 k-points, spin-polarised) to 9 s (1,323 k-points) on 4 vCPUs (AMD EPYC), summing to 28 s.", "r²SCAN relaxation (5 atoms, 578 k-points, 13 steps): 16 s on 4 vCPUs (AMD EPYC).", "r²SCAN relaxation (5 atoms, 1,323 k-points, 9 steps): 8 s on 16 vCPUs (AMD EPYC).", "r²SCAN single point with band energies (5 atoms, 675 k-points, bands at 280 k-points): 10 s on 4 vCPUs (AMD EPYC).", "Together these used 6.6 vCPU-minutes."]}}